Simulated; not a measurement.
{"formula": "RbLaMo2O8", "space_group": "P4/nnc", "property": "lattice thermal conductivity", "of": {"temperature_K": 300}, "method": {"name": "the phonons' Boltzmann equation with three-phonon, four-phonon and isotope scattering, and wave-like tunnelling between branches, on forces from r²SCAN", "program": "Our DFT code, phono3py 4.13 and FourPhonon 1.3, with our own scripts for the force constants", "known_error": "In our test of r²SCAN near 300 K on 44 crystals that are bonded in three dimensions, it lay typically 13% above single crystals' measured values and 50% above polycrystals', and one in ten was off by a factor of 2."}, "notes": ["The crystal is taken as perfectly ordered, and any mixing of its elements on one kind of site, as in a solid solution, would usually lower the conductivity, and greatly if their masses differ widely.", "The conductivity is a mean over directions, for the perfect lattice as it is at 0 K, whether or not that survives to this temperature.", "The force constants were fitted to the forces in 58 randomly displaced supercells, with Born charges found by perturbation theory in our DFT code with r²SCAN.", "The strongest bonds set the cubic forces' share, which says little of a loosely held atom.", "The carriers' medians are weighted by the heat that each mode carries, and that of the free path needn't be the product of the other two. These medians follow whichever modes still carry the heat, so more scattering can raise them.", "Branches are counted from the lowest at each wavevector.", "The phonons' mesh has 245 wavevectors, and a listed mode's share of the heat is that of all its equivalent wavevectors together. The modes nearest Γ also stand for the longer waves that the mesh misses, so their shares, and those of the lowest frequencies, depend on the mesh.", "Tunnelling between branches is in the conductivity, and is left out of the shares of the heat and of the medians.", "Wavevectors q are in the reciprocal axes of the conventional cell.", "The remaining notes are on the crystal's structure and ground state.", "In a wide-gap oxide of Ti, V, Nb, Ta, Mo or W, the gap in r²SCAN is typically 0 to 15% below the measured edge of absorption, by our tests."], "structure": {"origin_choice": 2, "cell": {"a": 6.376, "c": 9.695}, "sites": [["Rb", "2a", 0.25, 0.25, 0.25], ["La", "2b", 0.25, 0.25, 0.75], ["Mo", "4d", 0.25, 0.75, 0], ["O", "16k", 0.0597, 0.6346, 0.1091]], "relaxed_in": "r²SCAN", "starting_structure": "a calculated one from the Materials Project"}, "values": {"conductivity_W_per_m_K": 1.8, "conductivity_by_axis_W_per_m_K": {"a": 1.7, "b": 1.7, "c": 2.1}, "isotopically_pure_conductivity_W_per_m_K": 1.8, "conductivity_in_100_nm_grains_W_per_m_K": 1.6, "conductivity_by_axis_within_one_100_nm_grain_W_per_m_K": {"a": 1.5, "b": 1.5, "c": 1.8}, "frequency_below_which_heat_is_carried_in_100_nm_grains_cm-1": {"50%": 59, "90%": 184}, "percent_of_heat_by_the_lowest_three_branches_in_100_nm_grains": 49, "lattice_thermal_diffusivity_mm2_per_s": 0.93, "isochoric_heat_capacity_MJ_per_m3_K": 1.95, "heat_carriers": {"median_free_path_nm": 10, "median_speed_km_per_s": 2.0, "median_lifetime_ps": 5.1, "percent_of_heat_capacity_that_carries_half_the_heat": 1.5}, "frequency_below_which_heat_is_carried_cm-1": {"50%": 50, "90%": 166}, "percent_of_heat_by_frequency_cm-1": {"0 to 50": 50, "50 to 100": 28, "100 to 150": 10, "150 to 200": 4, "200 to 250": 1, "250 to 300": 1, "300 to 350": 3, "over 350": 3}, "percent_of_heat_by_branch": {"1": 22, "2": 15, "3": 19, "4": 3, "5": 5, "6": 2, "7 to 72": 34}, "modes_that_carry_the_most_heat": [{"branch": 1, "at": "q = (1/7, 0, 0)", "equivalent_wavevectors": 4, "frequency_cm-1": 17, "speed_km_per_s": 2.2, "lifetime_ps": 53, "percent_of_heat": 5.5}, {"branch": 3, "at": "q = (0, 0, 1/5)", "equivalent_wavevectors": 2, "frequency_cm-1": 30, "speed_km_per_s": 4.3, "lifetime_ps": 31, "percent_of_heat": 5.5}, {"branch": 3, "at": "q = (1/7, 0, 1/5)", "equivalent_wavevectors": 8, "frequency_cm-1": 45, "speed_km_per_s": 4.1, "lifetime_ps": 6.2, "percent_of_heat": 3.7}, {"branch": 1, "at": "q = (1/7, 0, 1/5)", "equivalent_wavevectors": 8, "frequency_cm-1": 21, "speed_km_per_s": 2.0, "lifetime_ps": 20, "percent_of_heat": 2.8}, {"branch": 2, "at": "q = (1/7, 0, 1/5)", "equivalent_wavevectors": 8, "frequency_cm-1": 25, "speed_km_per_s": 2.4, "lifetime_ps": 12, "percent_of_heat": 2.6}, {"branch": 3, "at": "q = (1/7, 0, 0)", "equivalent_wavevectors": 4, "frequency_cm-1": 29, "speed_km_per_s": 3.7, "lifetime_ps": 7.6, "percent_of_heat": 2.3}, {"branch": 3, "at": "q = (1/7, 1/7, 1/5)", "equivalent_wavevectors": 8, "frequency_cm-1": 53, "speed_km_per_s": 3.8, "lifetime_ps": 4.9, "percent_of_heat": 2.2}, {"branch": 1, "at": "q = (1/7, 1/7, 1/5)", "equivalent_wavevectors": 8, "frequency_cm-1": 26, "speed_km_per_s": 2.1, "lifetime_ps": 15, "percent_of_heat": 2.0}], "heat_capacity_weighted_anharmonic_linewidth_percent_of_frequency": 2.9, "cubic_forces_at_classical_thermal_displacements_percent_of_harmonic": 14, "four_phonon_percent_of_heat_carrying_phonons_scattering": 10, "tunnelling_percent_of_conductivity": 18}, "ground_state": {"method": "r²SCAN", "program": "our DFT code", "energy_above_hull_meV_per_atom": 0, "magnetic_order": "none"}, "notes_on_the_results": {"notes": ["The conductivity would be 10% higher without four-phonon scattering, and unchanged in the relaxation-time approximation.", "Our own correction for the longest sound waves, which phono3py's mesh samples poorly, gives 11% of the conductivity.", "The grains' walls are taken to scatter every phonon. The conductivity in grains includes 0.32 W/(m K) of tunnelling, which was calculated again with the walls' scattering added to the modes' widths. The values by axis within one grain include tunnelling.", "Tunnelling isn't calculated again for the mean values without four-phonon scattering and with one isotope of each element, but is held at 0.32 W/(m K).", "By the fitted force constants, the lowest optical mode at Γ is 58 cm⁻¹, moving the atoms mostly along c, with 92% of its kinetic energy on Rb; and the lowest mode of the waves that double the cell, at M, is 38 cm⁻¹, with 54% of its kinetic energy on Rb, 25% on Mo and 15% on O. Under 40 cm⁻¹ the fit can be off by tens of cm⁻¹, and can hide a weak instability. A mode can be low because its atoms are heavy, so these shares needn't show which atom is held most loosely.", "A separate calculation of its harmonic spectrum, by frozen waves, found no imaginary mode at its own wavevectors.", "The remaining notes are on the crystal's structure and ground state.", "An estimate puts this formula's other structure higher. It rests on a stored DFT result in VASP's r²SCAN, shifted by a fit to the scale of our DFT code's r²SCAN. Only the shift depends on a structure that a learned potential relaxed."]}, "run_times": {"this_property": ["Drawing of randomly displaced supercells: 2 s on 4 vCPUs (AMD EPYC).", "Our DFT code, r²SCAN single point, 62 runs: from 9 s (96 atoms, 2 k-points) to 40 s (120 atoms, 6 k-points) on 16 vCPUs (AMD EPYC), summing to 18 min.", "Our DFT code, r²SCAN DFPT permittivity and Born charges with their ground state (24 atoms, 36 k-points, further k-points of its own for the field's response): 13 s on 16 vCPUs (AMD EPYC).", "phono3py and FourPhonon, phonon Boltzmann transport with three-phonon scattering and randomly sampled four-phonon processes, after a fit of force constants to given forces (24 atoms, 245 three-phonon q-points): 2.3 min on 16 vCPUs (AMD EPYC).", "Together these used 5.5 vCPU-hours."]}}